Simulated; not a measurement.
{"formula": "CdZnSe2", "space_group": "Cm", "property": "quasiparticle band gap", "method": {"name": "G₀W₀ from r²SCAN, without phonons or spin–orbit coupling, but for the values that name the coupling", "program": "dft", "known_error": "In our tests on 44 semiconductors without heavy atoms, none an oxide, G₀W₀ from r²SCAN missed the measured band gap by 0.15 eV on average, and was more often too wide."}, "notes": ["For the gap with spin–orbit coupling, each band edge is moved as the coupling moves it in r²SCAN.", "The DFT code gives the quasiparticle levels, and our own scripts extrapolate them in plane waves and k-points and interpolate them onto a denser mesh of k-points."], "values": {"band_gap_eV": 2.08, "gap_type": "direct", "valence_top_at": "Γ", "conduction_bottom_at": "Γ", "least_direct_gap_eV": 2.08, "numerical_error_eV": 0.06, "quasiparticle_weight_at_valence_top": 0.78, "quasiparticle_weight_at_conduction_bottom": 0.81, "gap_between_the_same_states_in_r²SCAN_eV": 1.36, "gap_between_the_same_states_with_bare_exchange_eV": 7.4, "band_gap_with_spin_orbit_eV": 1.98, "least_direct_gap_with_spin_orbit_eV": 1.98}, "measured": ["Measured on ZnCdSe2 (alloy, F-43m): band gap 2.1 eV (experimental value quoted from Adachi's 2009 compilation)."], "structure": {"cell": {"a": 13.726, "b": 4.123, "c": 7.23, "beta": 99.62}, "sites": [["Cd", "2a", 0, 0, 0], ["Cd", "2a", 0.2438, 0, 0.7335], ["Zn", "2a", 0.4926, 0, 0.484], ["Zn", "2a", 0.7485, 0, 0.2447], ["Se", "2a", 0.1949, 0, 0.0709], ["Se", "2a", 0.4381, 0, 0.7878], ["Se", "2a", 0.6731, 0, 0.5285], ["Se", "2a", 0.9295, 0, 0.3179]], "relaxed_in": "r²SCAN+rVV10", "starting_structure": "a calculated one from the Alexandria database"}, "ground_state": {"method": "r²SCAN+rVV10", "program": "dft", "energy_above_hull_meV_per_atom": 10, "band_gap_eV": 1.31, "magnetic_order": "none"}, "notes_on_the_results": {"notes": ["G₀W₀ starts from r²SCAN without rVV10, whose gap on this structure is 1.36 eV.", "On 72 k-points, with the screening and the empty bands cut off at 100 eV, G₀W₀'s gap is an unconverged 2.00 eV. Extrapolating the mesh, from 30 and 72 points, changes that by +0.03 eV. Extrapolating the basis, by runs with harder PAW files and cutoffs of up to 260 eV on a coarser mesh, and by a remainder that is fitted to higher cutoffs in small cells, changes it by +0.05 eV. The numerical error is about ±0.06 eV, mostly from the basis.", "The remaining notes are on the crystal's structure and ground state.", "Another structure of this formula, one built by analogy in space group I-42d, lies 5 meV per atom below the crystal."]}, "run_times": {"this_property": ["G₀W₀@r²SCAN quasiparticle energies with their ground state, 2 runs (8 atoms): 22 s (4 k-points, 1,992 bands, 260 eV screening cutoff) and 24 s (30 k-points, 522 bands, 100 eV screening cutoff) on 16 vCPUs (AMD EPYC).", "G₀W₀@r²SCAN quasiparticle energies with their ground state (8 atoms, 72 k-points, 522 bands, 100 eV screening cutoff): 72 s on 60 vCPUs (AMD EPYC).", "G₀W₀@r²SCAN quasiparticle energies with their ground state, 3 runs (8 atoms, 4 k-points): from 11 s (522 bands, 100 eV screening cutoff) to 28 s (1,043 bands, 165 eV screening cutoff) on 4 vCPUs (AMD EPYC), summing to 57 s.", "r²SCAN+rVV10 single point with band energies (8 atoms, 48 k-points, bands at 26 k-points): 15 s on 4 vCPUs (AMD EPYC).", "r²SCAN single point, 2 runs (8 atoms): 9 s (48 k-points) and 24 s (200 k-points) on 4 vCPUs (AMD EPYC).", "r²SCAN single point with band energies, 2 runs (8 atoms, 48 k-points): 8 s (bands at 5 k-points) and 26 s (bands at 108 k-points) on 4 vCPUs (AMD EPYC).", "r²SCAN+SOC single point with band energies (8 atoms, 48 k-points, with a search for the band edges over many further k-points): 16 s on 16 vCPUs (AMD EPYC).", "Together these used 98 vCPU-minutes."]}}